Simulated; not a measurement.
{"series": "recombinative desorption, as the cover of the other sites changes (reaction: Br* + H* → HBr(g); crystal: Si; face: (001)-2×1 with rebonded SB steps; at two neighbouring rebonded atoms at a step's foot (Ge–Br and Ge–H))", "what_changes": "the cover of the other sites", "about": "These values are gathered from the members' own records, and the series may have further members that aren't given here. A pair of members is compared in the methods that have both. The methods disagree on it if two put it in opposite orders, each by more than any stated margin, and it's otherwise too close to tell if one is within that margin. Signs are counted likewise. A percentage is null where the mean size is within the margin. Agreement between methods doesn't show that they're right.", "quantities": [{"quantity": "the largest rise on the whole way from the reactants to the products, any desorption included, in eV", "methods_and_checks": ["Plane-wave PAW DFT on slabs in the DFT code, with no zero-point terms. A learned potential proposed the structures, r²SCAN+rVV10 converged them, and any other method is a single point on those. This sort of step missed our check against measurements. Against 6 measured barriers to the desorption of H₂ from Si, Ge and diamond, and of HCl and HBr from Ge, with zero-point terms added and the lowest of our mechanisms for each, r²SCAN+rVV10 was off by 0.33 eV on average (15% of their mean size), and too high in 4. On the same structures the error was 0.34 eV (15%) in HSE06-D3(BJ), 0.43 eV (19%) in rev-vdW-DF2, 0.49 eV (21%) in RPBE. Of 8 differences over 0.3 eV between those cases, r²SCAN+rVV10 had the right sign in 8, and was off by 0.63 eV (39%) on average. Most of the references rest on desorption peaks with an assumed prefactor, and are uncertain by about 15%. The largest misses, on diamond, are each for one mechanism. RPBE has no dispersion term, so can put a state that dispersion binds, as it does a large adsorbed molecule, far too high. The methods' agreement is therefore also counted without it."], "members": [{"member": "Cl", "note": "No path was found."}, {"member": "H", "note": "No saddle was found. Its own record lists a doubt.", "r²SCAN+rVV10": 2.56, "HSE06-D3(BJ)": 2.62, "rev-vdW-DF2": 2.4, "RPBE": 2.06}, {"member": "none", "note": "No saddle was found. Its own record lists a doubt.", "r²SCAN+rVV10": 2.31, "HSE06-D3(BJ)": 2.31, "rev-vdW-DF2": 1.97, "RPBE": 1.63}], "agreement": {"margin": 0.03, "all methods but RPBE": {"on_each_member's_sign": {"agree": 2, "disagree": 0}, "on_each_pair's_order": {"agree": 1, "disagree": 0}}, "all methods": {"on_each_member's_sign": {"agree": 2, "disagree": 0}, "on_each_pair's_order": {"agree": 1, "disagree": 0}}, "HSE06-D3(BJ) against r²SCAN+rVV10": {"on_each_member's_sign": {"agree": 2, "disagree": 0}, "on_each_pair's_order": {"agree": 1, "disagree": 0}, "mean_difference": 0.03, "mean_absolute_difference_as_percent_of_the_mean_size": 1.2, "mean_absolute_difference_in_changes_between_members_as_percent_of_their_mean_size": 24.0}, "rev-vdW-DF2 against r²SCAN+rVV10": {"on_each_member's_sign": {"agree": 2, "disagree": 0}, "on_each_pair's_order": {"agree": 1, "disagree": 0}, "mean_difference": -0.25, "mean_absolute_difference_as_percent_of_the_mean_size": 10.3, "mean_absolute_difference_in_changes_between_members_as_percent_of_their_mean_size": 72.0}, "RPBE against r²SCAN+rVV10": {"on_each_member's_sign": {"agree": 2, "disagree": 0}, "on_each_pair's_order": {"agree": 1, "disagree": 0}, "mean_difference": -0.59, "mean_absolute_difference_as_percent_of_the_mean_size": 24.2, "mean_absolute_difference_in_changes_between_members_as_percent_of_their_mean_size": 72.0}}}, {"quantity": "the reaction energy, in eV", "methods_and_checks": ["Plane-wave PAW DFT on slabs in the DFT code, with no zero-point terms. A learned potential proposed the structures, r²SCAN+rVV10 converged them, and any other method is a single point on those. This sort of step missed our check against measurements. Against 6 measured barriers to the desorption of H₂ from Si, Ge and diamond, and of HCl and HBr from Ge, with zero-point terms added and the lowest of our mechanisms for each, r²SCAN+rVV10 was off by 0.33 eV on average (15% of their mean size), and too high in 4. On the same structures the error was 0.34 eV (15%) in HSE06-D3(BJ), 0.43 eV (19%) in rev-vdW-DF2, 0.49 eV (21%) in RPBE. Of 8 differences over 0.3 eV between those cases, r²SCAN+rVV10 had the right sign in 8, and was off by 0.63 eV (39%) on average. Most of the references rest on desorption peaks with an assumed prefactor, and are uncertain by about 15%. The largest misses, on diamond, are each for one mechanism. RPBE has no dispersion term, so can put a state that dispersion binds, as it does a large adsorbed molecule, far too high. The methods' agreement is therefore also counted without it."], "members": [{"member": "Cl", "r²SCAN+rVV10": 2.49, "HSE06-D3(BJ)": 2.56, "rev-vdW-DF2": 2.32, "RPBE": 1.91}, {"member": "H", "note": "Its own record lists a doubt.", "r²SCAN+rVV10": 2.56, "HSE06-D3(BJ)": 2.62, "rev-vdW-DF2": 2.4, "RPBE": 2.06}, {"member": "none", "note": "Its own record lists a doubt.", "r²SCAN+rVV10": 2.31, "HSE06-D3(BJ)": 2.31, "rev-vdW-DF2": 1.97, "RPBE": 1.63}], "agreement": {"margin": 0.03, "all methods but RPBE": {"on_each_member's_sign": {"agree": 3, "disagree": 0}, "on_each_pair's_order": {"agree": 3, "disagree": 0}}, "all methods": {"on_each_member's_sign": {"agree": 3, "disagree": 0}, "on_each_pair's_order": {"agree": 3, "disagree": 0}}, "HSE06-D3(BJ) against r²SCAN+rVV10": {"on_each_member's_sign": {"agree": 3, "disagree": 0}, "on_each_pair's_order": {"agree": 3, "disagree": 0}, "mean_difference": 0.0433, "mean_absolute_difference_as_percent_of_the_mean_size": 1.8, "mean_absolute_difference_in_changes_between_members_as_percent_of_their_mean_size": 28.0}, "rev-vdW-DF2 against r²SCAN+rVV10": {"on_each_member's_sign": {"agree": 3, "disagree": 0}, "on_each_pair's_order": {"agree": 3, "disagree": 0}, "mean_difference": -0.223, "mean_absolute_difference_as_percent_of_the_mean_size": 9.1, "mean_absolute_difference_in_changes_between_members_as_percent_of_their_mean_size": 72.0}, "RPBE against r²SCAN+rVV10": {"on_each_member's_sign": {"agree": 3, "disagree": 0}, "on_each_pair's_order": {"agree": 3, "disagree": 0}, "mean_difference": -0.587, "mean_absolute_difference_as_percent_of_the_mean_size": 23.9, "mean_absolute_difference_in_changes_between_members_as_percent_of_their_mean_size": 72.0}}}]}